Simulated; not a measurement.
{"material": "amorphous SiO₂/largely crystalline HfO₂ with an oxide layer of 50% In and 50% Sr", "family": "dipole layers between amorphous silica and largely crystalline hafnia", "design": {"dopant": "Sr", "codopant": "In", "share": 50}, "added_cations_1e14_per_cm2": {"In": 3.63, "Sr": 3.63}, "method": "Learned potentials made this structure. NEP89 quenched the two films, and PET-MAD relaxed them, and then, with every mass set to 25 u, melted the middle of the stack at 5000 K, held it at 3200 K for 4.5 ps, cooled it to 1400 K in 9 ps and then to 100 K, and relaxed it. r²SCAN at 500 eV (PAW, Γ point, dipole correction) then relaxed it for up to 12 steps, towards 0.12 eV/Å. Atoms tagged 0 stayed where the potentials put them, and those tagged 2 moved as one body. The undoped stacks' and crystalline oxides' values were calculated beforehand in the DFT code, with the same PAW files. A threshold shift is the vacuum step of a blank, which is the same stack with a layer of HfO₂, less this stack's.", "check_against_measurements": "This method missed its check: for six elements, differences between mean shifts were 0.32 V off, where 0.25 was allowed and predicting no change gives 0.44. That supports a large change's direction, and not its size. The other quantities are unchecked. No measured shift was compared for In. Measured with Sr alone, in other stacks: the most negative of five caps of unknown dose (Kirsch et al., Applied Physics Letters, 2008), whose shifts were 0.25 to 0.6 V in size (Sivasubramani et al., VLSI Symposium 2007).", "limits": "There is no silicon channel, gate metal or fixed charge, and the layer was put at the interface by hand. The potentials have no explicit long-range electrostatics. PET-MAD's energies favour large dipoles more than r²SCAN's do, so it probably exaggerates differences between layers. The slab's free faces can set its gap. The melt's height is fixed by an assumed volume for each oxide, which the added thickness mostly repeats.", "note": "This is one small glass. Its step scatters from glass to glass by 0.6 to 1.2 V, depending on the layer, so only the mean of many is a prediction. A state's shares are as the DFT code divides it among the atoms, and another division would give other shares.", "zero_of_the_shifts": "The blank only adds HfO₂ to HfO₂, which should shift nothing, yet its vacuum step lies 0.26 ± 0.05 V from that of the stack with no layer, for an unknown cause. So the zero of these shifts is unsure by about that much, and those from the blank were mostly more negative than the measured ones.", "threshold_shift_of_all_cells_V": {"mean": -0.814, "standard_error": 0.07, "cells": 127, "mean_from_the_stack_with_no_layer": -0.549}, "r2SCAN": {"vacuum_step_hafnia_less_silica_eV": -1.038, "slab_gap_eV": 3.788, "highest_filled_state_shares": {"Si": 0.0, "O": 0.94, "Hf": 0.04, "Sr": 0.01, "In": 0.01}, "lowest_empty_state_shares": {"Si": 0.02, "O": 0.58, "Hf": 0.07, "Sr": 0.07, "In": 0.26}, "threshold_shift_V": -0.506, "largest_force_left_eV_per_angstrom": 0.083, "dopants": {"In": {"effective_coordination_number": 5.18, "oxygen_bond_angstrom": 2.143, "share_of_its_oxygens_on_Si": 0.3, "share_of_its_oxygens_on_Hf": 0.75}, "Sr": {"effective_coordination_number": 4.85, "oxygen_bond_angstrom": 2.494, "share_of_its_oxygens_on_Si": 0.41, "share_of_its_oxygens_on_Hf": 0.59}}, "Si_O_Si_bridges": 44, "oxygens_on_one_Si": 8, "O_O_bonds": 0}, "structure_from_the_learned_potentials": {"cell_angstrom": [10.5, 10.5, 29.0], "elements": "Si O Si Si Si O O O O Si O O Si O O O O O Si O O Si O O Si Si O Si O Si O O O O Si O O Si O Si O O O Si Si O Si Si Si O Si O O O Si O O O O O O O O Si O O O O O Si O O Hf O Hf O O O O O O Hf O O O Hf Hf O Hf O O Hf Hf Hf O O Hf O Hf O O Hf Hf Hf O Hf O O O Hf O O Hf Hf Hf O O O O O O Hf O O Hf O O O O O O O O O O Hf O O Hf Hf O O O O O Sr Sr O O O O In In O O O In O In Sr O Sr", "tags": "000010011100010000011100110110011101101110000110110000111001101111001000221212122212212122222111211121122122221122122121122111222221111112111111111111111111111111", "positions_angstrom": [[8.664, 9.329, 6.235], [10.185, 8.838, 6.174], [7.684, 6.596, 6.088], [7.259, 2.282, 8.514], [8.901, 8.519, 11.254], [2.057, 10.131, 6.156], [5.978, 1.662, 7.72], [2.742, 5.628, 11.32], [4.51, 7.529, 11.944], [2.816, 2.386, 9.049], [9.453, 3.037, 5.241], [3.985, 9.291, 7.631], [4.941, 5.082, 6.261], [10.23, 0.045, 9.269], [10.035, 4.465, 7.49], [1.264, 8.725, 8.22], [8.048, 9.364, 7.755], [1.68, 3.224, 8.287], [7.469, 8.053, 8.554], [1.532, 9.198, 13.529], [3.561, 7.346, 9.503], [2.116, 10.033, 12.288], [6.226, 5.941, 5.745], [8.746, 0.332, 5.624], [5.267, 4.392, 9.197], [3.998, 6.481, 10.821], [8.416, 2.32, 7.398], [9.222, 0.789, 10.316], [4.148, 3.229, 9.351], [5.539, 1.998, 6.174], [4.389, 0.881, 5.904], [0.555, 5.898, 12.732], [10.265, 8.134, 10.425], [7.861, 1.401, 9.72], [3.386, 0.126, 6.945], [2.233, 1.863, 10.44], [0.57, 4.992, 9.973], [2.026, 5.938, 6.108], [8.82, 10.161, 11.4], [4.922, 9.131, 11.822], [6.742, 3.703, 9.114], [6.88, 1.986, 5.251], [7.811, 8.13, 5.487], [4.512, 8.522, 8.932], [0.859, 4.606, 8.404], [10.086, 1.961, 11.031], [1.109, 2.114, 11.537], [1.22, 8.806, 6.598], [1.196, 5.161, 11.492], [5.177, 5.422, 10.438], [9.922, 4.499, 5.861], [8.8, 5.603, 5.466], [1.813, 5.718, 7.709], [5.887, 7.891, 8.414], [9.234, 1.42, 15.203], [1.31, 3.603, 12.091], [8.013, 1.062, 14.175], [4.932, 5.23, 7.865], [3.539, 5.602, 5.643], [1.743, 9.647, 10.757], [1.496, 1.041, 12.703], [0.9, 5.006, 5.345], [4.958, 9.457, 10.207], [0.656, 9.235, 9.623], [7.776, 8.054, 10.156], [8.848, 8.082, 12.815], [4.967, 3.49, 5.95], [1.839, 7.519, 5.855], [3.566, 10.332, 17.854], [8.409, 1.913, 5.827], [7.998, 6.759, 7.702], [3.024, 1.074, 8.189], [6.215, 5.219, 22.233], [7.327, 3.469, 21.943], [4.73, 10.407, 19.581], [10.048, 10.467, 21.745], [0.808, 10.41, 18.122], [7.658, 1.72, 23.757], [5.679, 3.503, 17.946], [4.849, 1.716, 23.709], [10.047, 3.462, 21.741], [3.551, 10.466, 23.332], [1.862, 1.825, 16.197], [2.079, 10.466, 21.94], [7.329, 10.471, 21.943], [2.103, 8.72, 18.255], [0.964, 1.716, 22.222], [5.914, 5.236, 20.002], [0.965, 8.716, 22.225], [2.407, 8.717, 23.754], [2.406, 1.719, 23.748], [8.803, 3.466, 23.33], [0.965, 5.215, 22.223], [9.751, 3.239, 19.712], [8.724, 1.42, 19.363], [5.985, 1.802, 20.016], [6.216, 8.72, 22.231], [5.774, 6.985, 17.883], [9.928, 7.117, 19.626], [0.398, 3.425, 18.108], [4.799, 10.469, 21.749], [4.544, 6.95, 19.594], [1.829, 5.299, 18.2], [8.802, 10.469, 23.332], [7.66, 5.218, 23.759], [3.996, 2.168, 16.236], [10.101, 1.717, 23.701], [4.85, 5.218, 23.707], [2.077, 6.966, 21.941], [6.213, 1.72, 22.232], [2.058, 8.787, 16.182], [0.676, 7.126, 18.125], [3.552, 6.966, 23.333], [3.549, 3.466, 23.332], [10.036, 10.44, 19.657], [10.046, 6.965, 21.741], [4.849, 8.716, 23.704], [3.455, 8.714, 19.8], [2.406, 5.216, 23.753], [0.883, 5.238, 16.232], [8.139, 3.763, 18.73], [8.805, 6.967, 23.332], [7.659, 8.723, 23.758], [8.852, 8.908, 19.271], [4.446, 3.494, 19.606], [5.878, 1.521, 16.362], [4.798, 6.967, 21.748], [10.101, 5.215, 23.698], [4.798, 3.467, 21.749], [2.078, 3.468, 21.936], [10.101, 8.712, 23.701], [3.087, 3.546, 17.827], [3.143, 6.88, 17.99], [5.947, 8.605, 20.103], [3.485, 1.686, 19.708], [1.733, 10.461, 15.262], [0.414, 5.212, 19.963], [7.327, 6.97, 21.948], [7.019, 1.833, 18.115], [6.906, 5.243, 18.024], [10.174, 0.111, 15.249], [0.765, 8.719, 20.135], [7.327, 8.775, 15.894], [8.373, 6.49, 18.577], [3.636, 0.544, 15.004], [6.684, 3.121, 14.714], [0.269, 7.356, 14.534], [6.147, 9.438, 12.775], [9.945, 2.837, 14.748], [0.668, 1.735, 20.149], [7.739, 4.824, 16.199], [7.78, 9.501, 14.001], [7.274, 8.496, 18.041], [6.326, 10.388, 18.26], [4.24, 3.462, 14.888], [8.563, 1.927, 16.635], [9.636, 4.025, 16.492], [3.708, 10.061, 12.362], [1.876, 1.751, 18.332], [4.939, 9.359, 15.993], [3.287, 5.182, 19.818], [1.771, 3.81, 14.488]]}, "structure_after_r2SCAN": {"cell_angstrom": [10.5, 10.5, 29.0], "elements": "Si O Si Si Si O O O O Si O O Si O O O O O Si O O Si O O Si Si O Si O Si O O O O Si O O Si O Si O O O Si Si O Si Si Si O Si O O O Si O O O O O O O O Si O O O O O Si O O Hf O Hf O O O O O O Hf O O O Hf Hf O Hf O O Hf Hf Hf O O Hf O Hf O O Hf Hf Hf O Hf O O O Hf O O Hf Hf Hf O O O O O O Hf O O Hf O O O O O O O O O O Hf O O Hf Hf O O O O O Sr Sr O O O O In In O O O In O In Sr O Sr", "tags": "000010011100010000011100110110011101101110000110110000111001101111001000221212122212212122222111211121122122221122122121122111222221111112111111111111111111111111", "positions_angstrom": [[8.664, 9.329, 6.235], [10.185, 8.838, 6.174], [7.684, 6.596, 6.088], [7.259, 2.282, 8.514], [8.874, 8.497, 11.243], [2.057, 10.131, 6.156], [5.978, 1.662, 7.72], [2.666, 5.548, 11.167], [4.362, 7.448, 11.921], [2.824, 2.387, 9.041], [9.453, 3.037, 5.241], [3.985, 9.291, 7.631], [4.941, 5.082, 6.261], [10.14, -0.011, 9.204], [10.035, 4.465, 7.49], [1.264, 8.725, 8.22], [8.048, 9.364, 7.755], [1.68, 3.224, 8.287], [7.469, 8.053, 8.554], [1.172, 9.205, 13.381], [3.562, 7.313, 9.437], [1.942, 10.03, 12.257], [6.226, 5.941, 5.745], [8.746, 0.332, 5.624], [5.273, 4.381, 9.184], [3.926, 6.427, 10.754], [8.416, 2.32, 7.398], [9.166, 0.748, 10.267], [4.172, 3.206, 9.327], [5.539, 1.998, 6.174], [4.389, 0.881, 5.904], [0.484, 5.899, 12.65], [10.243, 8.114, 10.42], [7.785, 1.35, 9.709], [3.386, 0.126, 6.945], [2.257, 1.872, 10.436], [0.457, 5.028, 9.916], [2.026, 5.938, 6.108], [8.809, 10.141, 11.388], [4.758, 9.05, 11.841], [6.756, 3.708, 9.116], [6.88, 1.986, 5.251], [7.811, 8.13, 5.487], [4.512, 8.522, 8.932], [0.859, 4.606, 8.404], [10.041, 1.966, 10.866], [1.04, 2.112, 11.432], [1.22, 8.806, 6.598], [1.111, 5.163, 11.413], [5.15, 5.383, 10.448], [9.922, 4.499, 5.861], [8.8, 5.603, 5.466], [1.813, 5.718, 7.709], [5.887, 7.891, 8.414], [8.673, 1.478, 14.885], [1.184, 3.604, 11.969], [7.458, 1.099, 13.875], [4.932, 5.23, 7.865], [3.539, 5.602, 5.643], [1.693, 9.696, 10.687], [1.338, 1.051, 12.616], [0.9, 5.006, 5.345], [4.871, 9.428, 10.245], [0.605, 9.224, 9.596], [7.755, 8.043, 10.144], [8.701, 8.028, 12.769], [4.967, 3.49, 5.95], [1.839, 7.519, 5.855], [2.936, 10.228, 17.541], [8.409, 1.913, 5.827], [7.998, 6.759, 7.702], [3.024, 1.074, 8.189], [5.546, 5.132, 21.915], [6.658, 3.382, 21.624], [4.088, 10.336, 19.244], [9.379, 10.38, 21.427], [0.161, 10.35, 17.771], [6.988, 1.633, 23.438], [4.965, 3.379, 17.603], [4.18, 1.629, 23.39], [9.378, 3.375, 21.423], [2.882, 10.379, 23.014], [1.278, 1.845, 15.966], [1.41, 10.378, 21.622], [6.659, 10.384, 21.625], [1.471, 8.639, 17.989], [0.294, 1.629, 21.904], [5.239, 5.13, 19.673], [0.296, 8.629, 21.906], [1.738, 8.63, 23.436], [1.737, 1.632, 23.43], [8.134, 3.379, 23.012], [0.296, 5.128, 21.905], [9.058, 3.154, 19.403], [8.08, 1.323, 19.021], [5.332, 1.717, 19.685], [5.547, 8.633, 21.913], [5.111, 6.877, 17.574], [9.258, 7.036, 19.319], [-0.29, 3.382, 17.819], [4.13, 10.382, 21.431], [3.882, 6.867, 19.288], [1.159, 5.239, 17.972], [8.133, 10.382, 23.014], [6.99, 5.13, 23.441], [3.452, 2.216, 16.046], [9.432, 1.63, 23.383], [4.18, 5.131, 23.389], [1.408, 6.879, 21.623], [5.544, 1.632, 21.914], [1.388, 8.684, 15.945], [-0.003, 7.064, 17.825], [2.882, 6.878, 23.015], [2.88, 3.379, 23.014], [9.39, 10.351, 19.331], [9.377, 6.878, 21.423], [4.18, 8.629, 23.386], [2.825, 8.642, 19.523], [1.737, 5.129, 23.435], [0.253, 5.21, 16.0], [7.421, 3.661, 18.45], [8.136, 6.88, 23.014], [6.99, 8.636, 23.44], [8.197, 8.816, 19.022], [3.789, 3.429, 19.317], [5.337, 1.497, 15.976], [4.129, 6.88, 21.43], [9.432, 5.127, 23.38], [4.129, 3.38, 21.431], [1.409, 3.381, 21.618], [9.432, 8.625, 23.382], [2.425, 3.541, 17.57], [2.472, 6.801, 17.733], [5.319, 8.518, 19.765], [2.83, 1.611, 19.377], [1.187, 10.445, 15.137], [-0.248, 5.135, 19.67], [6.658, 6.883, 21.63], [6.405, 1.762, 17.772], [6.222, 5.142, 17.689], [9.601, 0.128, 14.856], [0.122, 8.65, 19.814], [6.978, 8.74, 15.749], [7.703, 6.363, 18.294], [3.046, 0.57, 14.825], [6.043, 3.105, 14.231], [-0.032, 7.279, 14.485], [5.941, 9.316, 12.842], [9.402, 2.875, 14.446], [-0.004, 1.657, 19.835], [7.046, 4.697, 15.886], [7.656, 9.484, 13.947], [6.608, 8.389, 17.817], [5.683, 10.322, 17.909], [3.664, 3.474, 14.67], [8.03, 1.903, 16.346], [8.989, 4.032, 16.191], [3.53, 9.932, 12.42], [1.203, 1.718, 18.053], [4.629, 9.537, 15.555], [2.618, 5.114, 19.574], [1.23, 3.818, 14.348]]}, "run_times": ["melt and quench of 2 cells with the learned potential PET-MAD, 64 runs (162 atoms): 3,182 to 5,678 s each on 4 vCPUs (AMD EPYC, Intel Xeon).", "r²SCAN relaxation, 128 runs (162 atoms): 132 to 921 s each on 16 vCPUs (AMD EPYC, Intel Xeon).", "HSE06 single point, 4 runs (162 atoms): 503 to 770 s each on 16 vCPUs (AMD EPYC)."]}